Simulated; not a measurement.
{"material": "amorphous Y₀.₉Hf₀.₁O₁.₅₅ on InAs", "family": "amorphous insulators on silicon, germanium and other cubic channels", "design": {"channel": "InAs", "host": "Y", "guest": "Hf", "share": 0.1, "nitrogen": 0}, "what": "one periodic stack of amorphous Y₀.₉Hf₀.₁O₁.₅₅ and InAs(001), with two interfaces", "formula": "Hf6In48Y52As40O102", "method": "A stack is periodic, with two abrupt interfaces on InAs(001), and has no native oxide, interlayer, hydrogen or fixed charge. Both of the channel's faces end in In. The insulator has just enough extra anions to take the electrons of the faces' cut bonds. The insulator was melted and quenched between the faces by the learned potential PET-MAD, with every mass set to 25 u, under restraints that keep the channel whole, its back bonds free of anions, the anions apart and the film unpolarised. Then r²SCAN relaxed it for up to about eight steps at one k-point, with the channel's inner planes held, and lined up the two sides by the potentials at their atoms. The insulator's edges are medians over 6 cells of the glass alone, which PET-MAD quenched and r²SCAN relaxed. They are from PBE0 with 1/ε∞ of exact exchange, in one snapshot of PET-MAD's zero-point and 300 K vibrations. The channel's edges are HSE06's at r²SCAN's lattice, with the valence edge raised as spin–orbit coupling raises r²SCAN's. The code is our DFT code, but for the channel's lattice and spin–orbit shift and the glass's ε∞, which are VASP's.", "check_against_measurements": {"summary": "This method failed its check, against internal photoemission from one group on 12 channels and photoemission from seven groups on silicon. Between channels, a change in the insulator's conduction edge over the channel's valence edge was 0.68 eV off (root mean square), where 0.5 was allowed and predicting no change gives 0.70. A change of insulator was 0.69 eV off for electrons, against 0.64, and 0.87 for holes, against 0.92. Without silica, both were about twice as far off as predicting no change. Against internal photoemission, the conduction edges of insulators other than silica lay 0.5 eV too low on silicon, on average, and 0.5 eV too high on germanium. Barriers for holes were 0.7 eV too high on average, and Al₂O₃'s and HfO₂'s on silicon 0.9 to 2.3 eV too high. Nine of the alloy channels weren't compared, SiGe among them. The channel's gap, which the barrier for electrons subtracts, is unchecked, as are the density, the permittivity and the bonds.", "properties": {}}, "caveats": ["The potential feels no long-range field, and it sets where the ions near the interface end up, and so the interface's dipole. Melting eight pairs again in r²SCAN moved their mean barriers by up to 0.7 eV, and the standard errors leave that out.", "A stack has a gap if r²SCAN gives it over 0.3 eV at its one k-point. The others are averaged in, and the mean is unsound if they are the majority.", "By our own rule, a cell is partly crystallised if its cations' strongest Bragg peak is over half a perfect crystal's. Glassy ones have 0.15 to 0.4 of it, and some lie between.", "The hybrid's gaps of these glasses can miss those of real films by about 2 eV either way. Silica's is 9.9 eV against a measured 8.9 (Afanas'ev and Stesmans, 2000)."], "this_stack": {"electron_barrier_ev": 3.315, "hole_barrier_ev": 2.195, "r2scan_gap_at_one_k_point_ev": 1.23}, "mean_of_all_stacks": {"electron_barrier_ev": 3.227, "hole_barrier_ev": 2.283, "percent_with_a_gap": 100.0}, "partly_crystallised": false, "strongest_bragg_peak_of_the_cations": 0.383, "mean_atom_of_the_channel_faces": {"bonds_to_insulator_anions": 2.375, "bonds_to_insulator_cations": 0.0, "bonds_along_the_face": 0.0, "share_with_under_four_bonds": 0.062}, "largest_force_left_ev_angstrom": 0.085, "quench_ps": 13.8, "structure_from_learned_potential": {"lattice_angstrom": [[12.219, 0.0, 0.0], [0.0, 12.219, 0.0], [0.0, 0.0, 32.835]], "sites_fractional": [["In", 0.0038, 0.0077, 0.4603], ["In", 0.2472, 0.2555, 0.4767], ["In", 0.0104, 0.5158, 0.4582], ["In", 0.2696, 0.7854, 0.4732], ["In", 0.5193, 0.0434, 0.4748], ["In", 0.7445, 0.2582, 0.4643], ["In", 0.4643, 0.5064, 0.4516], ["In", 0.775, 0.7973, 0.4726], ["As", 0.1281, 0.3709, 0.4203], ["As", 0.3734, 0.1358, 0.423], ["As", 0.1316, 0.8763, 0.4195], ["As", 0.3612, 0.6532, 0.4138], ["As", 0.6244, 0.3843, 0.4157], ["As", 0.8727, 0.1339, 0.418], ["As", 0.629, 0.8953, 0.4243], ["As", 0.8701, 0.6429, 0.423], ["In", 0.0023, 0.2535, 0.3712], ["In", 0.2576, 0.0059, 0.3733], ["In", 0.0041, 0.753, 0.3721], ["In", 0.2504, 0.502, 0.3716], ["In", 0.5006, 0.2492, 0.3723], ["In", 0.7511, 0.003, 0.3717], ["In", 0.5105, 0.7617, 0.3727], ["In", 0.7539, 0.5067, 0.3718], ["As", 0.125, 0.125, 0.3256], ["As", 0.375, 0.375, 0.3256], ["As", 0.125, 0.625, 0.3256], ["As", 0.375, 0.875, 0.3256], ["As", 0.625, 0.125, 0.3256], ["As", 0.875, 0.375, 0.3256], ["As", 0.625, 0.625, 0.3256], ["As", 0.875, 0.875, 0.3256], ["In", 0.0, 0.0, 0.2791], ["In", 0.25, 0.25, 0.2791], ["In", 0.0, 0.5, 0.2791], ["In", 0.25, 0.75, 0.2791], ["In", 0.5, 0.0, 0.2791], ["In", 0.75, 0.25, 0.2791], ["In", 0.5, 0.5, 0.2791], ["In", 0.75, 0.75, 0.2791], ["As", 0.125, 0.375, 0.2326], ["As", 0.375, 0.125, 0.2326], ["As", 0.125, 0.875, 0.2326], ["As", 0.375, 0.625, 0.2326], ["As", 0.625, 0.375, 0.2326], ["As", 0.875, 0.125, 0.2326], ["As", 0.625, 0.875, 0.2326], ["As", 0.875, 0.625, 0.2326], ["In", 0.0, 0.25, 0.1861], ["In", 0.25, 0.0, 0.1861], ["In", 0.0, 0.75, 0.1861], ["In", 0.25, 0.5, 0.1861], ["In", 0.5, 0.25, 0.1861], ["In", 0.75, 0.0, 0.1861], ["In", 0.5, 0.75, 0.1861], ["In", 0.75, 0.5, 0.1861], ["As", 0.125, 0.125, 0.1395], ["As", 0.375, 0.375, 0.1395], ["As", 0.125, 0.625, 0.1395], ["As", 0.375, 0.875, 0.1395], ["As", 0.625, 0.125, 0.1395], ["As", 0.875, 0.375, 0.1395], ["As", 0.625, 0.625, 0.1395], ["As", 0.875, 0.875, 0.1395], ["In", 0.0014, 0.9978, 0.0922], ["In", 0.2538, 0.2468, 0.089], ["In", 0.0069, 0.4945, 0.0912], ["In", 0.2503, 0.7529, 0.092], ["In", 0.495, 0.0046, 0.0927], ["In", 0.7471, 0.2518, 0.0966], ["In", 0.4926, 0.5044, 0.0957], ["In", 0.7518, 0.7534, 0.0935], ["As", 0.1294, 0.3705, 0.0356], ["As", 0.3872, 0.131, 0.0399], ["As", 0.1284, 0.8792, 0.0416], ["As", 0.3731, 0.6227, 0.0447], ["As", 0.6208, 0.3785, 0.0544], ["As", 0.8639, 0.1248, 0.049], ["As", 0.6325, 0.8909, 0.0477], ["As", 0.8783, 0.6253, 0.0492], ["In", 0.9546, 0.2677, 0.0005], ["In", 0.2555, 0.0073, 0.9947], ["In", 0.006, 0.7372, 0.0005], ["In", 0.235, 0.5277, 0.9881], ["In", 0.5203, 0.2765, 0.9938], ["In", 0.7166, 0.0466, 0.9963], ["In", 0.5425, 0.7267, 0.0111], ["In", 0.7421, 0.5021, 0.0062], ["O", 0.677, 0.7347, 0.5186], ["O", 0.3431, 0.5846, 0.9409], ["Y", 0.293, 0.5078, 0.7696], ["Y", 0.7532, 0.3048, 0.9296], ["O", 0.2622, 0.1834, 0.8721], ["Y", 0.4883, 0.4767, 0.7092], ["O", 0.8508, 0.2305, 0.7787], ["O", 0.0266, 0.9883, 0.7033], ["Y", 0.764, 0.0762, 0.5417], ["O", 0.6362, 0.0414, 0.6642], ["Y", 0.0048, 0.3556, 0.6544], ["O", 0.4649, 0.6915, 0.5679], ["O", 0.8382, 0.2312, 0.52], ["O", 0.2956, 0.396, 0.8253], ["O", 0.8758, 0.4106, 0.9741], ["O", 0.9391, 0.5183, 0.637], ["Y", 0.2178, 0.2249, 0.8094], ["Y", 0.6207, 0.7114, 0.7449], ["O", 0.0559, 0.786, 0.824], ["Hf", 0.3329, 0.7514, 0.9278], ["O", 0.3358, 0.7145, 0.6394], ["O", 0.4528, 0.0476, 0.8994], ["O", 0.3515, 0.1827, 0.5243], ["Y", 0.5511, 0.9096, 0.9183], ["Y", 0.7373, 0.1867, 0.6704], ["O", 0.7069, 0.1551, 0.5958], ["O", 0.2931, 0.4507, 0.7055], ["O", 0.3943, 0.9053, 0.4924], ["Y", 0.077, 0.8021, 0.6712], ["Y", 0.2703, 0.9935, 0.632], ["Y", 0.5524, 0.6836, 0.8494], ["O", 0.7058, 0.3629, 0.6452], ["O", 0.6545, 0.2542, 0.7333], ["O", 0.4562, 0.3875, 0.7653], ["O", 0.6736, 0.8884, 0.744], ["Y", 0.2621, 0.5355, 0.8704], ["Y", 0.7431, 0.3961, 0.7588], ["O", 0.5658, 0.3306, 0.89], ["Y", 0.2215, 0.0052, 0.7333], ["O", 0.3632, 0.9269, 0.5763], ["O", 0.064, 0.3102, 0.8064], ["Y", 0.0881, 0.7018, 0.7648], ["O", 0.6572, 0.4522, 0.8138], ["Y", 0.7641, 0.7262, 0.9275], ["O", 0.6385, 0.0092, 0.8293], ["O", 0.938, 0.0491, 0.5696], ["O", 0.2268, 0.8873, 0.6829], ["O", 0.763, 0.7262, 0.6837], ["O", 0.4811, 0.7834, 0.9565], ["Y", 0.2614, 0.2744, 0.6929], ["O", 0.6102, 0.8565, 0.602], ["O", 0.2164, 0.8289, 0.765], ["Y", 0.8601, 0.0505, 0.9061], ["O", 0.8867, 0.8936, 0.8699], ["O", 0.8875, 0.4234, 0.7143], ["O", 0.115, 0.1032, 0.4952], ["O", 0.4443, 0.5383, 0.8662], ["Y", 0.5121, 0.3546, 0.6226], ["O", 0.1473, 0.9332, 0.8754], ["O", 0.6414, 0.4116, 0.9648], ["O", 0.3711, 0.3922, 0.571], ["O", 0.5537, 0.4902, 0.5024], ["Y", 0.2699, 0.0148, 0.528], ["Y", 0.337, 0.7674, 0.7126], ["O", 0.3268, 0.9792, 0.8326], ["Y", 0.543, 0.0381, 0.6066], ["Y", 0.998, 0.0434, 0.638], ["Y", 0.0069, 0.8783, 0.5557], ["O", 0.8849, 0.4495, 0.7997], ["O", 0.1524, 0.4246, 0.9134], ["Y", 0.9758, 0.1421, 0.7329], ["Y", 0.7887, 0.5399, 0.8468], ["O", 0.1073, 0.9009, 0.6125], ["O", 0.2911, 0.9057, 0.9434], ["O", 0.4273, 0.619, 0.7419], ["Hf", 0.2767, 0.2572, 0.5836], ["O", 0.6741, 0.6501, 0.9805], ["Y", 0.0262, 0.2035, 0.5453], ["Y", 0.7804, 0.335, 0.5801], ["O", 0.3196, 0.1861, 0.7521], ["O", 0.6067, 0.3804, 0.568], ["O", 0.199, 0.7078, 0.893], ["Y", 0.4901, 0.3256, 0.5213], ["Y", 0.4781, 0.9596, 0.7979], ["Y", 0.2396, 0.4954, 0.5328], ["O", 0.4351, 0.9839, 0.6561], ["Y", 0.2464, 0.8093, 0.8317], ["O", 0.9619, 0.3176, 0.5905], ["O", 0.2036, 0.1121, 0.6754], ["O", 0.3989, 0.3505, 0.9565], ["O", 0.8132, 0.4961, 0.5517], ["Y", 0.9108, 0.2695, 0.8402], ["O", 0.1994, 0.3399, 0.6321], ["Y", 0.7509, 0.8633, 0.8241], ["Y", 0.0242, 0.7794, 0.8914], ["O", 0.2888, 0.6588, 0.514], ["Y", 0.7224, 0.0965, 0.7718], ["O", 0.8863, 0.9158, 0.4994], ["O", 0.7198, 0.6879, 0.8095], ["Hf", 0.0063, 0.4055, 0.7601], ["Y", 0.5207, 0.4848, 0.9258], ["Y", 0.5315, 0.8326, 0.5382], ["Y", 0.2543, 0.279, 0.928], ["Y", 0.5153, 0.698, 0.6311], ["O", 0.7573, 0.1798, 0.8783], ["Hf", 0.2807, 0.0262, 0.8915], ["O", 0.5214, 0.7845, 0.6928], ["O", 0.6813, 0.6198, 0.6148], ["O", 0.8869, 0.9054, 0.6467], ["O", 0.173, 0.3148, 0.5356], ["O", 0.9738, 0.7701, 0.7244], ["Y", 0.9693, 0.5637, 0.5736], ["Y", 0.4975, 0.3896, 0.8301], ["Y", 0.284, 0.7461, 0.5738], ["O", 0.1101, 0.0846, 0.7799], ["Y", 0.2606, 0.5525, 0.6505], ["O", 0.6595, 0.5315, 0.7217], ["Y", 0.7728, 0.7854, 0.62], ["O", 0.252, 0.6334, 0.8147], ["Y", 0.6509, 0.5687, 0.5487], ["O", 0.0885, 0.6075, 0.9699], ["O", 0.8866, 0.1827, 0.9512], ["O", 0.8636, 0.9666, 0.7856], ["Y", 0.7782, 0.5396, 0.6686], ["O", 0.9257, 0.1954, 0.6646], ["O", 0.4197, 0.1938, 0.6068], ["O", 0.0627, 0.5296, 0.5156], ["O", 0.1807, 0.5902, 0.5896], ["O", 0.2223, 0.1139, 0.9468], ["O", 0.9196, 0.7368, 0.5789], ["O", 0.9746, 0.1149, 0.8612], ["O", 0.6104, 0.1899, 0.4946], ["O", 0.9278, 0.8002, 0.9503], ["O", 0.5952, 0.0011, 0.5344], ["O", 0.8679, 0.3979, 0.887], ["O", 0.8112, 0.0764, 0.7164], ["O", 0.17, 0.8567, 0.5273], ["Hf", 0.5393, 0.9516, 0.7018], ["O", 0.1798, 0.6666, 0.6977], ["O", 0.6555, 0.8077, 0.8819], ["O", 0.0821, 0.3001, 0.7182], ["Y", 0.9856, 0.4914, 0.9278], ["O", 0.4117, 0.7902, 0.8783], ["O", 0.5199, 0.7888, 0.7977], ["Y", 0.8459, 0.8919, 0.7147], ["O", 0.457, 0.2916, 0.6893], ["O", 0.548, 0.0714, 0.7476], ["Y", 0.5784, 0.1568, 0.8706], ["O", 0.7168, 0.9565, 0.9419], ["O", 0.1807, 0.1159, 0.5822], ["O", 0.1091, 0.5228, 0.7629], ["O", 0.6349, 0.1739, 0.9653], ["Hf", 0.487, 0.2283, 0.7474], ["O", 0.9063, 0.631, 0.8945], ["O", 0.4572, 0.5175, 0.6452], ["O", 0.3503, 0.4008, 0.4833], ["O", 0.6627, 0.5868, 0.8945], ["O", 0.3974, 0.9323, 0.7376], ["Y", 0.0157, 0.9756, 0.823], ["O", 0.5169, 0.2116, 0.8118]]}, "structure_after_r2scan": {"lattice_angstrom": [[12.219, 0.0, 0.0], [0.0, 12.219, 0.0], [0.0, 0.0, 32.835]], "sites_fractional": [["In", 0.0001, 0.0002, 0.4615], ["In", 0.2433, 0.2445, 0.4772], ["In", 0.0081, 0.5089, 0.4586], ["In", 0.2655, 0.7769, 0.4747], ["In", 0.5144, 0.034, 0.4755], ["In", 0.7393, 0.2457, 0.4653], ["In", 0.4575, 0.5008, 0.4532], ["In", 0.7728, 0.7903, 0.4743], ["As", 0.1269, 0.3656, 0.4203], ["As", 0.3712, 0.129, 0.4226], ["As", 0.1292, 0.8711, 0.42], ["As", 0.359, 0.6493, 0.414], ["As", 0.6231, 0.3813, 0.4173], ["As", 0.8712, 0.1281, 0.4183], ["As", 0.6282, 0.8895, 0.425], ["As", 0.8687, 0.6384, 0.4237], ["In", 0.9996, 0.2507, 0.3717], ["In", 0.2539, 0.0026, 0.374], ["In", 0.0014, 0.7502, 0.3729], ["In", 0.2477, 0.4991, 0.3722], ["In", 0.4987, 0.2469, 0.3736], ["In", 0.7481, 0.9992, 0.3724], ["In", 0.5092, 0.7591, 0.3737], ["In", 0.751, 0.5031, 0.3727], ["As", 0.125, 0.125, 0.3256], ["As", 0.375, 0.375, 0.3256], ["As", 0.125, 0.625, 0.3256], ["As", 0.375, 0.875, 0.3256], ["As", 0.625, 0.125, 0.3256], ["As", 0.875, 0.375, 0.3256], ["As", 0.625, 0.625, 0.3256], ["As", 0.875, 0.875, 0.3256], ["In", 0.0, 0.0, 0.2791], ["In", 0.25, 0.25, 0.2791], ["In", 0.0, 0.5, 0.2791], ["In", 0.25, 0.75, 0.2791], ["In", 0.5, 0.0, 0.2791], ["In", 0.75, 0.25, 0.2791], ["In", 0.5, 0.5, 0.2791], ["In", 0.75, 0.75, 0.2791], ["As", 0.125, 0.375, 0.2326], ["As", 0.375, 0.125, 0.2326], ["As", 0.125, 0.875, 0.2326], ["As", 0.375, 0.625, 0.2326], ["As", 0.625, 0.375, 0.2326], ["As", 0.875, 0.125, 0.2326], ["As", 0.625, 0.875, 0.2326], ["As", 0.875, 0.625, 0.2326], ["In", 0.0, 0.25, 0.1861], ["In", 0.25, 0.0, 0.1861], ["In", 0.0, 0.75, 0.1861], ["In", 0.25, 0.5, 0.1861], ["In", 0.5, 0.25, 0.1861], ["In", 0.75, 0.0, 0.1861], ["In", 0.5, 0.75, 0.1861], ["In", 0.75, 0.5, 0.1861], ["As", 0.125, 0.125, 0.1395], ["As", 0.375, 0.375, 0.1395], ["As", 0.125, 0.625, 0.1395], ["As", 0.375, 0.875, 0.1395], ["As", 0.625, 0.125, 0.1395], ["As", 0.875, 0.375, 0.1395], ["As", 0.625, 0.625, 0.1395], ["As", 0.875, 0.875, 0.1395], ["In", 0.0043, 0.9945, 0.0922], ["In", 0.2544, 0.2451, 0.0881], ["In", 0.0084, 0.4927, 0.0908], ["In", 0.2537, 0.7487, 0.0907], ["In", 0.4977, 0.0014, 0.0922], ["In", 0.7498, 0.2484, 0.0963], ["In", 0.4911, 0.5049, 0.0947], ["In", 0.7528, 0.7517, 0.0932], ["As", 0.1266, 0.3663, 0.035], ["As", 0.3886, 0.1268, 0.0397], ["As", 0.1279, 0.8736, 0.041], ["As", 0.3694, 0.6149, 0.0414], ["As", 0.6189, 0.3732, 0.0553], ["As", 0.8622, 0.1161, 0.0492], ["As", 0.6334, 0.8858, 0.0467], ["As", 0.8759, 0.6195, 0.0493], ["In", 0.9513, 0.259, 0.0007], ["In", 0.2591, 0.9982, 0.9946], ["In", 0.0019, 0.7317, 0.0004], ["In", 0.2264, 0.514, 0.9815], ["In", 0.5217, 0.2728, 0.9935], ["In", 0.7173, 0.0422, 0.9946], ["In", 0.5431, 0.7185, 0.0104], ["In", 0.7397, 0.4936, 0.0063], ["O", 0.675, 0.7255, 0.5195], ["O", 0.3447, 0.574, 0.9385], ["Y", 0.2888, 0.4937, 0.7694], ["Y", 0.7506, 0.2951, 0.9289], ["O", 0.2579, 0.1716, 0.8721], ["Y", 0.4858, 0.4638, 0.7098], ["O", 0.8482, 0.2169, 0.7786], ["O", 0.0248, 0.9748, 0.7047], ["Y", 0.7691, 0.0567, 0.544], ["O", 0.6328, 0.0319, 0.6655], ["Y", 0.0026, 0.3429, 0.6546], ["O", 0.4624, 0.682, 0.5687], ["O", 0.8329, 0.213, 0.5209], ["O", 0.293, 0.3838, 0.8266], ["O", 0.873, 0.4016, 0.9746], ["O", 0.9368, 0.5064, 0.6377], ["Y", 0.2167, 0.2101, 0.809], ["Y", 0.6292, 0.6996, 0.7436], ["O", 0.0547, 0.7741, 0.8249], ["Hf", 0.3347, 0.741, 0.9271], ["O", 0.3347, 0.7025, 0.6404], ["O", 0.4525, 0.0366, 0.8975], ["O", 0.3487, 0.1709, 0.5241], ["Y", 0.55, 0.8991, 0.9173], ["Y", 0.7385, 0.1741, 0.6699], ["O", 0.7079, 0.14, 0.597], ["O", 0.2898, 0.4339, 0.7055], ["O", 0.3924, 0.8977, 0.4924], ["Y", 0.0775, 0.7851, 0.6713], ["Y", 0.2721, 0.9775, 0.6327], ["Y", 0.5544, 0.6716, 0.8479], ["O", 0.7061, 0.3497, 0.6444], ["O", 0.6523, 0.2405, 0.7329], ["O", 0.4527, 0.3735, 0.7653], ["O", 0.6767, 0.8785, 0.7432], ["Y", 0.2642, 0.526, 0.8704], ["Y", 0.7411, 0.3819, 0.7588], ["O", 0.5683, 0.3199, 0.8895], ["Y", 0.2186, 0.9899, 0.7342], ["O", 0.3639, 0.9137, 0.5761], ["O", 0.0622, 0.2954, 0.806], ["Y", 0.0867, 0.6883, 0.7658], ["O", 0.6556, 0.4416, 0.8136], ["Y", 0.7629, 0.7163, 0.9267], ["O", 0.6378, 0.9983, 0.8289], ["O", 0.9413, 0.0354, 0.5717], ["O", 0.2252, 0.8734, 0.6836], ["O", 0.7612, 0.7133, 0.6845], ["O", 0.4854, 0.7682, 0.9545], ["Y", 0.2586, 0.2584, 0.6924], ["O", 0.6118, 0.8448, 0.6024], ["O", 0.2137, 0.8172, 0.7656], ["Y", 0.8595, 0.0392, 0.9058], ["O", 0.8854, 0.8822, 0.8698], ["O", 0.8844, 0.4066, 0.7141], ["O", 0.1128, 0.0948, 0.4954], ["O", 0.4453, 0.5273, 0.8647], ["Y", 0.5086, 0.3417, 0.6227], ["O", 0.1464, 0.9217, 0.8765], ["O", 0.6404, 0.4038, 0.9644], ["O", 0.369, 0.3789, 0.5721], ["O", 0.5467, 0.4824, 0.5039], ["Y", 0.2669, 0.0037, 0.5292], ["Y", 0.3365, 0.7541, 0.7135], ["O", 0.3223, 0.9688, 0.8317], ["Y", 0.5437, 0.0261, 0.6075], ["Y", 0.0072, 0.031, 0.6398], ["Y", 0.0064, 0.8634, 0.5578], ["O", 0.8828, 0.4343, 0.7998], ["O", 0.1583, 0.4213, 0.9205], ["Y", 0.9748, 0.1297, 0.7337], ["Y", 0.7889, 0.5279, 0.8464], ["O", 0.1147, 0.8805, 0.6121], ["O", 0.2973, 0.8962, 0.9435], ["O", 0.4198, 0.6032, 0.7417], ["Hf", 0.2745, 0.2438, 0.584], ["O", 0.6766, 0.6429, 0.9806], ["Y", 0.0247, 0.191, 0.5468], ["Y", 0.776, 0.32, 0.5797], ["O", 0.3176, 0.1711, 0.7514], ["O", 0.6037, 0.3662, 0.5677], ["O", 0.1994, 0.6979, 0.8932], ["Y", 0.4854, 0.3157, 0.5213], ["Y", 0.4759, 0.9475, 0.7985], ["Y", 0.2375, 0.4843, 0.5341], ["O", 0.436, 0.966, 0.6561], ["Y", 0.2432, 0.7977, 0.8321], ["O", 0.9592, 0.3105, 0.5898], ["O", 0.1958, 0.0964, 0.6742], ["O", 0.4006, 0.3413, 0.955], ["O", 0.8093, 0.4817, 0.551], ["Y", 0.9083, 0.2568, 0.84], ["O", 0.196, 0.3242, 0.632], ["Y", 0.7496, 0.8524, 0.8236], ["Y", 0.0238, 0.7685, 0.8923], ["O", 0.2854, 0.6482, 0.5144], ["Y", 0.7209, 0.0823, 0.7706], ["O", 0.8832, 0.9092, 0.5014], ["O", 0.7235, 0.6756, 0.8091], ["Hf", 0.0041, 0.3912, 0.76], ["Y", 0.5216, 0.476, 0.9245], ["Y", 0.5287, 0.8237, 0.5393], ["Y", 0.2567, 0.2675, 0.928], ["Y", 0.5142, 0.6861, 0.6319], ["O", 0.7578, 0.1694, 0.878], ["Hf", 0.28, 0.0152, 0.8911], ["O", 0.5218, 0.7702, 0.6939], ["O", 0.6793, 0.6071, 0.6152], ["O", 0.8952, 0.8867, 0.6458], ["O", 0.1709, 0.3022, 0.5362], ["O", 0.9746, 0.7561, 0.7245], ["Y", 0.9649, 0.5461, 0.5737], ["Y", 0.4963, 0.3774, 0.8298], ["Y", 0.2814, 0.7343, 0.5751], ["O", 0.108, 0.072, 0.7802], ["Y", 0.261, 0.5398, 0.6516], ["O", 0.6581, 0.5178, 0.7215], ["Y", 0.7738, 0.7702, 0.6207], ["O", 0.2482, 0.6208, 0.8147], ["Y", 0.6488, 0.5577, 0.5492], ["O", 0.0819, 0.6045, 0.9681], ["O", 0.8813, 0.1718, 0.952], ["O", 0.8638, 0.9556, 0.7855], ["Y", 0.7756, 0.5244, 0.6683], ["O", 0.9276, 0.1808, 0.6638], ["O", 0.4169, 0.1793, 0.6073], ["O", 0.0613, 0.5192, 0.5159], ["O", 0.1814, 0.5768, 0.5906], ["O", 0.2244, 0.1036, 0.947], ["O", 0.9171, 0.7205, 0.5784], ["O", 0.9738, 0.103, 0.8614], ["O", 0.5963, 0.1854, 0.4908], ["O", 0.9236, 0.7945, 0.9502], ["O", 0.5972, 0.9918, 0.5343], ["O", 0.8695, 0.3868, 0.8872], ["O", 0.8121, 0.0639, 0.7156], ["O", 0.1672, 0.8467, 0.527], ["Hf", 0.5383, 0.9377, 0.7026], ["O", 0.1802, 0.6522, 0.699], ["O", 0.6545, 0.797, 0.881], ["O", 0.0809, 0.2868, 0.7182], ["Y", 0.982, 0.4823, 0.9287], ["O", 0.4109, 0.7789, 0.8771], ["O", 0.5258, 0.7785, 0.7965], ["Y", 0.8494, 0.8801, 0.7142], ["O", 0.4549, 0.2786, 0.689], ["O", 0.5452, 0.058, 0.7481], ["Y", 0.5797, 0.1454, 0.8696], ["O", 0.7129, 0.9517, 0.9406], ["O", 0.1792, 0.1016, 0.5826], ["O", 0.1051, 0.5093, 0.7632], ["O", 0.6339, 0.1683, 0.9653], ["Hf", 0.4852, 0.2152, 0.7469], ["O", 0.9044, 0.6203, 0.8949], ["O", 0.4557, 0.505, 0.6458], ["O", 0.3447, 0.3922, 0.4835], ["O", 0.6628, 0.5763, 0.894], ["O", 0.3962, 0.9189, 0.7381], ["Y", 0.014, 0.9628, 0.8233], ["O", 0.5154, 0.1998, 0.8115]]}, "definitions": "The barrier for holes is the channel's valence edge less the insulator's, and that for electrons is the insulator's conduction edge less the channel's. By our own rule, the glass's valence edge passes over one filled level for every 20 anions, which in oxides usually puts it 0.2 to 0.7 eV under the highest, and with nitrogen can put it further. Its conduction edge passes over up to as many empty levels that are spread over fewer than ten atoms.", "run_times": ["r²SCAN and HSE06 on the channel's crystal in our DFT code (8 atoms): 52 s on 16 vCPUs (AMD EPYC).", "melt, quench and vibrations of the glass with PET-MAD, 6 runs (102 atoms): 1,525 to 1,653 s each on 4 vCPUs (AMD EPYC).", "r²SCAN relaxation of the glass in our DFT code, 6 runs (102 atoms): 103 to 610 s each on 16 vCPUs (AMD EPYC, Intel Xeon).", "levels of the glass in our DFT code, once with HSE06 and twice with dielectric-dependent PBE0, 6 runs (102 atoms): 237 to 523 s each on 16 vCPUs (AMD EPYC).", "melt and quench of the insulator on the channel with PET-MAD, 10 runs (248 atoms): 1,187 to 2,760 s each on 16 vCPUs (AMD EPYC).", "r²SCAN relaxation of the stack in our DFT code, 10 runs (248 atoms): 306 to 734 s each on 16 vCPUs (AMD EPYC, Intel Xeon)."]}